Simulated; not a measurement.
{"fragment": "Sc(Me-amd)3", "formula": "ScC12H27N6", "abbreviations": {"Me-amd": "N,N'-dimethylacetamidinate, C4H9N2"}, "face": "Al₃Sc(111)", "about": "Part of a network of reactions for the thermal atomic layer deposition of Al3Sc on itself. The slab was cut from the crystal at rev-vdW-DF2's lattice (a = 4.094 Å), and is 7.3 Å thick, with its lowest 50% of atoms held and Al and Sc outermost. In rev-vdW-DF2 it had the lowest surface energy of 9 endings of 5 low-index faces that aren't polar, each in its smallest cell, at chemical potentials midway between those of the film's equilibria with its two neighbouring solids. In rev-vdW-DF2's tests of this slab with Cl, CO and an adatom, a finer k-mesh than the energies' moved an energy of adsorption by up to 0.03 eV (2.3%), a wider cell (where the site was the same) by 0.04 eV (2.8%), and more held layers by 0.11 eV (7.6%), where the percentages are of those energies' mean size.", "method": "Plane-wave PAW DFT. rev-vdW-DF2 made the structures and vibrations, from starts that learned potentials proposed, and r²SCAN+rVV10, optB88-vdW and RPBE are single points on those structures. optB88-vdW is close kin to rev-vdW-DF2, so their agreement shows little, and RPBE has no dispersion, so it binds large fragments too weakly. A star marks what is adsorbed. Each fragment is alone in its cell on a clean face, where a film that grows is crowded and rough. Energies are electronic, with no zero-point energy unless they say so. The slab is Al84Sc28, with its lowest 56 atoms held, in a cell of 2.03 nm² by 27.5 Å, with a dipole correction. Its k-mesh is 2×2 shifted for structures and 2×2 shifted for energies, which are extrapolated from a Gaussian smearing of 0.2 eV. Each energy had a search for lower electronic states. rev-vdW-DF2's also tested for a magnet, and the other methods have spin only where it found one. Free molecules and solids were relaxed in rev-vdW-DF2 too, in cells and meshes of their own, and each method has one cutoff for them and the slab. Atoms count as bonded within 1.22 times the sum of their covalent radii plus 0.1 Å, and hollows of different stacking aren't told apart. Wavenumbers are with the slab held still, so by the reduced mass the stretch of a bond to one of its atoms is too low, by up to about half where that atom is much the lighter.", "search": "The learned potential PET-MAD relaxed 112 starts, which were made by bringing the free molecule down onto the face, and as that could put its centre on the slab, 72 more that were docked. It then tried 96 changes to the lowest. Another learned potential relaxed 144 more starts. DFT relaxed 4 of the proposed structures.", "known_errors": ["Against 9 binding energies of H, O and small molecules on Ru, Rh and Ir, derived from measurements, the mean absolute error was 0.33 eV (29% of the mean size) in rev-vdW-DF2, 0.49 (43%) in r²SCAN+rVV10, 0.33 (29%) in optB88-vdW and 0.29 (25%) in RPBE. In rev-vdW-DF2, all of them were too strong. RPBE's error is mostly that of NH₃ and two alkanes, which it binds too weakly or not at all. In rev-vdW-DF2, 7 differences between them of over 0.2 eV (0.61 on average) were 25% off, and 100% had the right sign. So rev-vdW-DF2 missed our pass mark (0.2 eV and 25%, with differences under 50% off and 85% right in sign). Trends between faces are barely tested. No measured case had a halogen, a precursor or a large ligand, or was on Mo or a compound.", "In all 26 whole reactions that were checked against tabulated enthalpies (of metal halides, carbonyls and RuO₄), all four methods put the way from the gaseous precursor to the film too far uphill, by a mean 1.6 to 1.9 eV a molecule (47% to 57% of the mean size). Their spread doesn't show this error, and how it's shared among the steps is unknown.", "A random 75 early fragments were searched again, about three times as hard and from another seed. In rev-vdW-DF2 that found a state over 0.1 eV lower (3% of a mean formation energy) in 6 of them, by at most 0.8 eV. The larger ones among them had had about 50 to 65 starts on PET-MAD, where later ones have 112."], "adsorption_energy_eV": {"reaction": "Sc(Me-amd)3(g) → Sc(Me-amd)3*", "rev-vdW-DF2": -2.61, "r²SCAN+rVV10": -2.73, "optB88-vdW": -2.78, "RPBE": 0.24, "range": "3.02 eV, 144% of their mean size (0.17 eV without RPBE)", "signs": "differ, but only by RPBE's"}, "formation_energy_eV": {"reaction": "Sc(solid) + 12 CH4(g) + 6 NH3(g) → Sc(Me-amd)3* + 19.5 H2(g)", "rev-vdW-DF2": 7.33, "r²SCAN+rVV10": 8.84, "optB88-vdW": 6.69, "RPBE": 13.17, "range": "6.48 eV, 72% of their mean size (2.15 eV without RPBE)", "signs": "agree"}, "desorption": {"about": "Whole, by detailed balance with an ideal gas, assuming that every collision sticks with no barrier, on 15 sites a nm². It may react sooner. The adsorbate's atoms vibrate harmonically on a rigid slab, with imaginary modes and those under 50 cm⁻¹ raised to that, which understates the entropy of what is loosely bound.", "°C": [200, 300, 400], "rev-vdW-DF2_zero_point_change_on_adsorbing_eV": 0.08, "free_energy_of_adsorption_at_10_Pa_eV": {"rev-vdW-DF2": [-0.77, -0.39, -0.02], "r²SCAN+rVV10": [-0.88, -0.51, -0.14], "optB88-vdW": [-0.94, -0.56, -0.19]}, "log10_rate_constant_per_s": {"rev-vdW-DF2": [-4.5, 0.2, 3.4], "r²SCAN+rVV10": [-5.7, -0.8, 2.6], "optB88-vdW": [-6.3, -1.3, 2.1], "range": [1.8, 1.5, 1.3]}, "unbound_at_this_structure_or_too_weakly_bound_for_a_rate_in": ["RPBE"]}, "in_rev-vdW-DF2": {"bonded": "Sc to 3 Al and 1 Sc; N to 1 Sc (×2); N to 1 Al", "bonds_to_the_slab_Å": {"Sc1–Al(s)": [2.97, 3.12, 3.29], "Sc1–Sc(s)": [3.54], "N27–Sc(s)": [2.33], "N36–Sc(s)": [2.29], "N42–Al(s)": [2.04]}, "own_bonds_Å": {"Sc1–N6": 2.2, "C2–N6": 1.45, "Sc1–C7": 2.61, "N6–C7": 1.33, "C7–C8": 1.51, "Sc1–N12": 2.2, "C7–N12": 1.34, "N12–C13": 1.45, "Sc1–N21": 2.22, "C17–N21": 1.45, "Sc1–C22": 2.65, "N21–C22": 1.31, "C22–C23": 1.5, "Sc1–N27": 2.31, "C22–N27": 1.38, "N27–C28": 1.47, "C32–N36": 1.47, "N36–C37": 1.32, "C37–C38": 1.5, "Sc1–N42": 2.44, "C37–N42": 1.38, "N42–C43": 1.48}, "bader_charge_e": -0.5, "bader_charges_e": {"Sc1": 1.8, "C2": 0.35, "N6": -1.2, "C7": 0.98, "C8": 0.0, "N12": -1.19, "C13": 0.37, "C17": 0.34, "N21": -1.22, "C22": 0.96, "C23": 0.0, "N27": -1.22, "C28": 0.3, "C32": 0.3, "N36": -1.21, "C37": 0.96, "C38": 0.01, "N42": -1.36, "C43": 0.3}, "work_function_eV": {"clean": 4.43, "with_it": 3.06}, "d_band_centre_of_the_bonded_atoms_when_clean_eV": 1.96, "largest_move_of_a_slab_atom_Å": 0.29, "wavenumbers_cm-1": "38 39 50 59 64 74 78 80 83 94 95 99 109 116 123 136 146 153 160 163 170 177 188 194 204 221 236 237 245 253 258 267 269 302 311 332 340 351 355 358 361 421 512 514 534 536 543 547 566 585 589 779 782 789 931 934 940 996 998 1003 1011 1016 1049 1068 1071 1075 1082 1084 1087 1092 1101 1104 1110 1125 1126 1130 1138 1191 1304 1306 1339 1342 1344 1372 1374 1380 1390 1391 1397 1402 1402 1408 1413 1417 1419 1424 1427 1429 1431 1433 1437 1438 1445 1446 1447 1452 1453 1465 1509 1516 1538 2863 2870 2877 2888 2892 2895 2906 2911 2931 2935 2936 2946 2950 2953 2957 2964 2972 2982 2995 2996 3002 3003 3012 3026 3039 3059 3082", "poses_and_their_eV_above_it_on_the_structures_mesh": [["Sc to 3 Al and 1 Sc; N to 1 Sc (×2); N to 1 Al", 0.0], ["Sc to 3 Al; N to 1 Sc (×2); N to 1 Al (×2)", 0.01], ["Sc to 3 Al and 1 Sc; N to 1 Sc (×2); N to 1 Al (×2)", 0.07]], "structure_Å": "Sc1 0.00 0.00 2.50; C2 2.82 -1.74 3.57; H3 2.80 -2.78 3.95; H4 3.16 -1.78 2.53; H5 3.59 -1.19 4.15; N6 1.51 -1.12 3.62; C7 0.96 -0.79 4.79; C8 1.67 -1.02 6.10; H9 2.57 -0.39 6.16; H10 1.03 -0.79 6.96; H11 2.01 -2.06 6.18; N12 -0.26 -0.24 4.67; C13 -0.94 0.35 5.80; H14 -0.41 1.23 6.22; H15 -1.93 0.70 5.47; H16 -1.11 -0.37 6.63; C17 -1.85 2.81 3.31; H18 -1.95 3.80 2.83; H19 -2.76 2.25 3.08; H20 -1.80 2.96 4.41; N21 -0.70 2.08 2.81; C22 0.51 2.57 2.93; C23 0.85 3.84 3.65; H24 1.03 3.64 4.72; H25 1.75 4.31 3.23; H26 0.02 4.56 3.58; N27 1.49 1.76 2.40; C28 2.79 1.81 3.09; H29 3.44 1.02 2.67; H30 2.68 1.61 4.17; H31 3.31 2.77 2.95; C32 -4.38 0.02 3.02; H33 -4.07 0.34 4.03; H34 -5.23 -0.67 3.10; H35 -4.74 0.91 2.48; N36 -3.27 -0.57 2.26; C37 -2.56 -1.52 2.84; C38 -2.97 -2.18 4.13; H39 -3.89 -1.76 4.53; H40 -2.18 -2.09 4.88; H41 -3.13 -3.25 3.94; N42 -1.41 -1.97 2.21; C43 -0.74 -3.13 2.83; H44 -1.32 -4.05 2.72; H45 -0.51 -2.96 3.89; H46 0.23 -3.27 2.32; Sc(s) 1.87 1.81 0.10; Al(s) 1.39 -1.07 -0.08; Al(s) -1.29 -1.95 0.17; Al(s) -0.86 0.89 -0.21; Sc(s) -3.55 -0.07 0.04"}, "run_times": ["a search for a fragment's poses with the learned potential PET-MAD (158 atoms): 4,463 s on 16 vCPUs (AMD EPYC).", "relaxations with a learned potential, and not DFT (158 atoms): 80 s on one shared H100.", "rev-vdW-DF2 relaxation of a slab, 5 runs (112 to 158 atoms): 53 to 899 s each on 16 vCPUs (AMD EPYC).", "rev-vdW-DF2 single point on a slab, with a search for lower electronic states, 3 runs (112 to 158 atoms): 47 to 405 s each on 16 vCPUs (AMD EPYC).", "r²SCAN+rVV10 single point on a slab, with a search for lower electronic states, 2 runs (112 to 158 atoms): 153 to 154 s each on 16 vCPUs (AMD EPYC).", "optB88-vdW single point on a slab, with a search for lower electronic states, 2 runs (112 to 158 atoms): 37 to 61 s each on 16 vCPUs (AMD EPYC).", "RPBE single point on a slab, with a search for lower electronic states, 2 runs (112 to 158 atoms): 37 to 48 s each on 16 vCPUs (AMD EPYC).", "rev-vdW-DF2 force constants of an adsorbate by finite differences in the DFT code, 8 runs (158 atoms): 670 to 1,507 s each on 16 vCPUs (AMD EPYC)."]}